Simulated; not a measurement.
{"formula": "Sr6HoSc(BO3)6", "space_group": "R-3", "property": "lattice thermal conductivity", "of": {"temperature_K": 600}, "method": {"name": "the phonons' Boltzmann equation with three-phonon, four-phonon and isotope scattering, and wave-like tunnelling between branches, on forces from r²SCAN", "program": "Our DFT code, phono3py 4.13 and FourPhonon 1.3, with our own scripts for the force constants", "known_error": "In our test of r²SCAN near 300 K on 7 crystals with such strongly damped phonons, it was typically a factor of 1.4 from the measured value, and mostly too low."}, "notes": ["Ho and Sc are ordered here on sites with like surroundings, over which a real sample may mix them at random. The conductivity is the ordered model's. Scattering by disorder is left out, so the disordered alloy's may be several times lower, above all where it mixes unlike masses.", "The conductivity is a mean over directions, for the perfect lattice as it is at 0 K, whether or not that survives to this temperature.", "The force constants were fitted to the forces in 48 randomly displaced supercells, with Born charges found by perturbation theory in our DFT code with r²SCAN.", "The strongest bonds set the cubic forces' share, which says little of a loosely held atom.", "The carriers' medians are weighted by the heat that each mode carries, and that of the free path needn't be the product of the other two. These medians follow whichever modes still carry the heat, so more scattering can raise them.", "Branches are counted from the lowest at each wavevector.", "The phonons' mesh has 135 wavevectors, and a listed mode's share of the heat is that of all its equivalent wavevectors together. The modes nearest Γ also stand for the longer waves that the mesh misses, so their shares, and those of the lowest frequencies, depend on the mesh. The four-phonon rates are sampled at random, so the lifetime and share of a mode that is scattered mostly that way can be far off.", "Tunnelling between branches is in the conductivity, and is left out of the shares of the heat and of the medians.", "The 4f levels of Ho, which scatter phonons and hold heat in a real crystal, are left out.", "An element's sites are numbered in the order in which the structure lists them.", "Wavevectors q are in the reciprocal axes of the conventional cell.", "Our tests of these vibrations against measurement had no crystal with a partly filled 4f shell in the core.", "The remaining notes are on the crystal's structure and ground state.", "Ho is calculated as trivalent, with its 4f electrons held in the core, so their moment and levels are left out. Its PAW file is pslibrary's, regenerated with an added f projector that was set by agreement with VASP.", "The gap in r²SCAN is usually too narrow, but the 4f levels that are left out, above all Pr's and Tb's, can really lie inside a wide gap, and make the real one narrower still."], "caution": "Some of these results are doubtful; see the notes after them.", "structure": {"cell": {"a": 12.239, "c": 9.258}, "sites": [["Sr", "18f", 0.0425, 0.4698, 0.3092], ["Ho", "3a", 0, 0, 0], ["Sc", "3b", 0, 0, 0.5], ["B", "18f", 0.0574, 0.1965, 0.2379], ["O", "18f", 0.003, 0.2631, 0.1893], ["O", "18f", 0.0375, 0.8744, 0.1462], ["O", "18f", 0.0499, 0.164, 0.3825]], "relaxed_in": "r²SCAN", "starting_structure": "a calculated one from the Open Quantum Materials Database"}, "values": {"conductivity_W_per_m_K": 1.1, "conductivity_by_axis_W_per_m_K": {"a": 1.0, "b": 1.0, "c": 1.2}, "isotopically_pure_conductivity_W_per_m_K": 1.1, "conductivity_in_100_nm_grains_W_per_m_K": 1.0, "conductivity_by_axis_within_one_100_nm_grain_W_per_m_K": {"a": 0.98, "b": 0.98, "c": 1.1}, "frequency_below_which_heat_is_carried_in_100_nm_grains_cm-1": {"50%": 52, "90%": 256}, "percent_of_heat_by_the_lowest_three_branches_in_100_nm_grains": 74, "lattice_thermal_diffusivity_mm2_per_s": 0.38, "isochoric_heat_capacity_MJ_per_m3_K": 2.87, "heat_carriers": {"median_free_path_nm": 7.2, "median_speed_km_per_s": 2.8, "median_lifetime_ps": 1.8, "percent_of_heat_capacity_that_carries_half_the_heat": 0.45}, "frequency_below_which_heat_is_carried_cm-1": {"50%": 51, "90%": 237}, "percent_of_heat_by_frequency_cm-1": {"0 to 50": 47, "50 to 100": 33, "100 to 150": 6, "150 to 200": 3, "200 to 250": 3, "250 to 300": 2, "300 to 350": 1, "350 to 400": 3, "over 400": 4}, "percent_of_heat_by_branch": {"1": 31, "2": 32, "3": 13, "4": 1, "5": 1, "6": 1, "7 to 96": 21}, "modes_that_carry_the_most_heat": [{"branch": 1, "at": "q = (1/3, 0, 0)", "equivalent_wavevectors": 6, "frequency_cm-1": 29, "speed_km_per_s": 2.8, "lifetime_ps": 6.1, "percent_of_heat": 8.3}, {"branch": 2, "at": "q = (1/3, 0, 0)", "equivalent_wavevectors": 6, "frequency_cm-1": 35, "speed_km_per_s": 3.2, "lifetime_ps": 4.0, "percent_of_heat": 7.3}, {"branch": 3, "at": "q = (1/3, 0, 0)", "equivalent_wavevectors": 6, "frequency_cm-1": 53, "speed_km_per_s": 4.6, "lifetime_ps": 1.7, "percent_of_heat": 6.0}, {"branch": 2, "at": "q = (0, 1/3, 1/5)", "equivalent_wavevectors": 6, "frequency_cm-1": 40, "speed_km_per_s": 2.9, "lifetime_ps": 4.7, "percent_of_heat": 5.5}, {"branch": 1, "at": "q = (0, 1/3, 1/5)", "equivalent_wavevectors": 6, "frequency_cm-1": 37, "speed_km_per_s": 2.9, "lifetime_ps": 4.2, "percent_of_heat": 4.8}, {"branch": 2, "at": "q = (1/3, 0, 1/5)", "equivalent_wavevectors": 6, "frequency_cm-1": 41, "speed_km_per_s": 3.0, "lifetime_ps": 3.9, "percent_of_heat": 4.7}, {"branch": 2, "at": "q = (0, 0, 1/5)", "equivalent_wavevectors": 2, "frequency_cm-1": 23, "speed_km_per_s": 3.1, "lifetime_ps": 9.5, "percent_of_heat": 3.6}, {"branch": 1, "at": "q = (0, 0, 1/5)", "equivalent_wavevectors": 2, "frequency_cm-1": 23, "speed_km_per_s": 3.1, "lifetime_ps": 9.5, "percent_of_heat": 3.6}], "heat_capacity_weighted_anharmonic_linewidth_percent_of_frequency": 7.1, "that_linewidth_without_four_phonon_scattering_percent": 4.4, "cubic_forces_at_classical_thermal_displacements_percent_of_harmonic": 19, "four_phonon_percent_of_heat_carrying_phonons_scattering": 23, "tunnelling_percent_of_conductivity": 50}, "ground_state": {"method": "r²SCAN", "program": "our DFT code", "energy_above_hull_meV_per_atom": 0, "magnetic_order_without_4f_moments": "none"}, "notes_on_the_results": {"notes": ["The conductivity would be 17% higher without four-phonon scattering, and unchanged in the relaxation-time approximation.", "Our own correction for the longest sound waves, which phono3py's mesh samples poorly, gives 10% of the conductivity.", "The grains' walls are taken to scatter every phonon. The conductivity in grains includes 0.54 W/(m K) of tunnelling, which was calculated again with the walls' scattering added to the modes' widths. The values by axis within one grain include tunnelling.", "Tunnelling isn't calculated again for the mean values without four-phonon scattering and with one isotope of each element, but is held at 0.54 W/(m K).", "By the fitted force constants, the lowest optical mode at Γ is 88 cm⁻¹, moving the atoms mostly perpendicular to c, with 76% of its kinetic energy on Sr and 22% on O (15% on O1); and the lowest mode of the waves that double the cell, at q = (1/2, 0, 1/2), is 63 cm⁻¹, with 70% of its kinetic energy on Sr and 20% on O (11% on O3). A mode can be low because its atoms are heavy, so these shares needn't show which atom is held most loosely.", "At 600 K its phonons are strongly damped. Heat then also shifts their frequencies, which is left out, and can change the value by a third or more.", "A separate calculation of its harmonic spectrum, by frozen waves, found no imaginary mode at its own wavevectors."]}, "run_times": {"this_property": ["Drawing of randomly displaced supercells: 3 s on 4 vCPUs (AMD EPYC).", "Our DFT code, r²SCAN single point, 50 runs: from 9 s (128 atoms, 2 k-points) to 52 s (160 atoms, 2×2×2 k-mesh) on 16 vCPUs (AMD EPYC), summing to 17 min.", "Our DFT code, r²SCAN single point, 2 runs (96 atoms, 2 k-points): 22 to 25 s each on 4 vCPUs (AMD EPYC).", "Our DFT code, r²SCAN DFPT permittivity and Born charges with their ground state (32 atoms, 3×3×3 k-mesh): 2.0 min on 16 vCPUs (AMD EPYC).", "phono3py and FourPhonon, phonon Boltzmann transport with three-phonon scattering and randomly sampled four-phonon processes, after a fit of force constants to given forces (32 atoms, 135 three-phonon q-points): 5.2 min on 16 vCPUs (AMD EPYC).", "Together these used 6.4 vCPU-hours."]}}